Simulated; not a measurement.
{"formula": "ZrNi", "space_group": "Pmma", "property": "orbital make-up of the electronic states", "method": {"name": "r²SCAN, with Löwdin's projections of the states", "program": "our DFT code", "known_error": "In our tests on 61 crystals, our DFT code and VASP agreed within 0.05 eV on a centre and 1 point on a share nine times in ten, but another choice of orbitals often changes a share by 10 to 60% of itself, and typically moves a centre by 0.1 eV, or by 0.3 for an early metal's d and 0.7 for a metal's p."}, "notes": ["Our DFT code projects the states on free atoms' orbitals, made orthogonal by Löwdin's method, and our own script averages over energy, so counts and shares are approximate.", "A shell's centre is the mean energy of the middle 80% of its filled states, over all its element's atoms, and its marks are the means around their 10% and 90% points. Its count includes its share of the bonds, so a formally empty shell has one too.", "Energies are from the Fermi level, and states are counted down to −12 eV, or −17 for Zr 4d. A shell may have gaps between its marks, so its centre is a mean and needn't be a level. Weight in a distant band can pull a mark far out, and the centre too.", "Densities of states are of both spins, and are converged to about 5%, except beside narrow peaks and in dips. Those at the Fermi level are averaged over about 0.1 eV, so beside a steep edge they take in its tail.", "The rest of the states lies in shells that aren't named, such as most elements' outer s, or in no orbital, as between the atoms. Most metals' empty p shells aren't projected on, so their neighbours' counts and shares take in part of that weight."], "structure": {"cell": {"a": 4.203, "b": 3.142, "c": 4.982}, "sites": [["Zr", "2e", 0.25, 0, 0.2342], ["Ni", "2f", 0.25, 0.5, 0.6674]], "relaxed_in": "r²SCAN", "starting_structure": "a calculated one from the Open Quantum Materials Database"}, "values": {"filled_shells": {"Zr 4d": {"electrons_per_atom": 3.2, "centre_eV": -2.3, "lower_mark_eV": -4.1, "upper_mark_eV": -0.4}, "Ni 3d": {"electrons_per_atom": 8.8, "centre_eV": -2.23, "lower_mark_eV": -3.3, "upper_mark_eV": -1.2}}, "states_at_the_fermi_level_per_eV_per_atom": 0.53, "mean_states_per_eV_per_atom_in_ranges_from_the_fermi_level": {"−1.5 to 0 eV": 0.92, "−0.3 to 0 eV": 0.74, "0 to 0.3 eV": 0.48, "0 to 1.5 eV": 0.78}, "shares_at_the_fermi_level_percent": {"Zr 4d": 49, "Ni 3d": 31, "the rest": 20}, "states_at_the_fermi_level_per_eV_per_atom_of_its_element": {"Zr 4d": 0.52, "Ni 3d": 0.32}}, "ground_state": {"method": "r²SCAN", "program": "our DFT code", "energy_above_hull_meV_per_atom": 75, "magnetic_order": "none"}, "notes_on_the_results": {"notes": ["Within 1.5 eV of the Fermi level the density of states, per eV and atom and averaged over about 0.1 eV, is highest (1.77) at the lower end of that range. Within 1.5 eV of the Fermi level it is lowest (0.37) at +1.25 eV.", "The remaining notes are on the crystal's structure and ground state.", "The crystal lies 75 meV per atom above another structure of this formula, a measured one (COD 2310219) in space group Cmcm."]}, "run_times": {"this_property": ["Our DFT code, r²SCAN single point with density of states (4 atoms, 693 k-points, 4,368-point k-mesh for the density of states): 45 s on 4 vCPUs (Intel Xeon)."]}}